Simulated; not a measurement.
{"formula": "ZrCrAl", "space_group": "Imma", "property": "band gap", "method": {"name": "HSE06, without phonons or spin–orbit coupling", "program": "dft", "known_error": "In our tests HSE06 closed several narrow gaps, of up to 0.3 eV, and an optical one of 0.75 eV. A zero can also be false where the real crystal has a lower symmetry."}, "notes": ["The remaining notes are on the crystal's structure and ground state.", "r²SCAN puts the magnetic metals Cr, Fe and Co too low in energy beside many of their compounds, so one that has been made can seem unstable, most of all where that element is among its competing phases.", "r²SCAN can give a metal moments that are too large, or that the real one lacks, and can choose the wrong order.", "r²SCAN's large moments on Cr made several metals' volumes over 5% too large in our tests."], "caution": "The crystal's structure or ground state is in some doubt; see the notes after the results.", "structure": {"cell": {"a": 5.238, "b": 5.416, "c": 7.467}, "sites": [["Zr", "4e", 0, 0.25, 0.6245], ["Cr", "4c", 0.25, 0.25, 0.25], ["Al", "4a", 0, 0, 0]], "relaxed_in": "r²SCAN", "starting_structure": "a guess, made by putting other elements into a known structure and scaling its cell"}, "values": {"band_gap_eV": 0.0}, "ground_state": {"method": "r²SCAN", "program": "dft", "energy_above_hull_meV_per_atom": 60, "band_gap_eV": 0.0, "magnetic_order": "ferrimagnetic"}, "notes_on_the_results": {"notes": ["Neither spin has a gap at the Fermi level in HSE06.", "The remaining notes are on the crystal's structure and ground state.", "In its magnetic order, a distortion shifts atoms by up to 0.05 Å, which is averaged out in the structure that is given."]}, "run_times": {"this_property": ["HSE06 single point with band energies (12 atoms, 90 k-points, bands at 15 k-points, spin-polarised): 96 s on 16 vCPUs (AMD EPYC).", "HSE06 single point (12 atoms, 90 k-points, spin-polarised): 84 s on 16 vCPUs (AMD EPYC).", "Together these used 48 vCPU-minutes."]}}